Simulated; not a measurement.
{"formula": "GaSe", "space_group": "P6_3/mmc", "property": "electronic permittivity and Born charges", "method": {"name": "HSE06 perturbation theory, with the ions held, on the structure from r²SCAN+rVV10", "program": "dft", "known_error": "In our tests of HSE06 on 19 crystals without moments, the electronic permittivity was typically 2% from the measured one, and at worst 35% too low."}, "notes": ["The indices and the reflectance, at normal incidence, hold well below the gap and above the vibrations, and the polarisability is by Clausius and Mossotti's relation. A single permittivity is a mean over directions, and the single index and the reflectance follow from the mean electronic permittivity. The principal indices are listed lowest first, and the birefringence is their spread.", "Tensors have x along a and y in the plane of a and b, and a Born tensor is that of the atom at its site's listed position, with a row for each direction of the field.", "The structure's stability wasn't tested in HSE06.", "The remaining notes are on the crystal's structure and ground state.", "The gap in r²SCAN+rVV10 is typically 20 to 30% too narrow, by our tests."], "caution": "Some of these results are doubtful; see the notes after them.", "structure": {"cell": {"a": 3.754, "c": 16.118}, "sites": [["Ga", "4f", "1/3", "2/3", 0.1746], ["Se", "4f", "1/3", "2/3", 0.6027]], "relaxed_in": "r²SCAN+rVV10", "starting_structure": "a measured one from the Crystallography Open Database"}, "values": {"electronic_permittivity": 6.6, "refractive_index": 2.57, "principal_refractive_indices": [2.331, 2.679, 2.679], "birefringence": 0.347, "reflectance_below_the_gap": 0.193, "electronic_polarisability_Å3_per_formula_unit": 7.64, "electronic_permittivity_tensor": [[7.18, 0, 0], [0, 7.18, 0], [0, 0, 5.44]], "born_charges_e": [{"site": "Ga", "mean": 1.8, "tensor": [[2.25, 0, 0], [0, 2.25, 0], [0, 0, 0.89]]}, {"site": "Se", "mean": -1.8, "tensor": [[-2.25, 0, 0], [0, -2.25, 0], [0, 0, -0.89]]}]}, "measured": ["Measured: electronic permittivity 5.76 (hexagonal, along c).", "Measured: electronic permittivity 7.44 (hexagonal, in the basal plane).", "Measured on GaSe (phase not stated): refractive index 2.94 (at 589 nm).", "Measured on GaSe (phase not stated): refractive index 2.75 (single crystal, at 1547 nm).", "Measured on GaSe (phase not stated): refractive index 3 (at 514 nm).", "Measured on GaSe (P-6m2): size of the birefringence 0.34.", "Measured on GaSe (phase not stated): size of the birefringence 0.35 (at 1000 nm, approximate value).", "Measured on GaSe (hexagonal, P-6m2): size of the birefringence 0.34 (approximate)."], "ground_state": {"method": "r²SCAN+rVV10", "program": "dft", "energy_above_hull_meV_per_atom": 0, "magnetic_order": "none"}, "notes_on_the_results": {"notes": ["The field's k-mesh was a little too coarse. So the response is corrected by two thirds of the change that r²SCAN shows from that mesh to a converged one, since HSE06's electronic permittivity changed by about that share in our tests. Uncorrected, its mean is 6.51.", "Where the gap without exact exchange is narrow or closed, as it is here, HSE06's electronic permittivity can be far off."]}, "run_times": {"this_property": ["HSE06 single point (8 atoms, 72 k-points): 26 s on 16 vCPUs (AMD EPYC).", "HSE06 DFPT permittivity and Born charges with their ground state (8 atoms, 72 k-points): 8.2 min on 16 vCPUs (Intel Xeon).", "r²SCAN DFPT permittivity and Born charges with their ground state (8 atoms, 72 k-points): 61 s on 4 vCPUs (AMD EPYC).", "r²SCAN DFPT permittivity and Born charges with their ground state (8 atoms, 128 k-points, 784-point k-mesh for the field's response in a reduced basis): 80 s on 16 vCPUs (AMD EPYC).", "Together these used 2.7 vCPU-hours."]}}